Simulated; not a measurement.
{"formula": "BaGe2P2", "space_group": "P4_2mc", "property": "point defect", "of": {"defect": "S on P's site"}, "method": {"name": "DD-RSH-CAM supercell at one k-point, with the atoms held where r²SCAN left them after a search in PBEsol, and corrected for its size", "program": "VASP 6.6.1, with our DFT code for the band gap and the permittivities, and pydefect 0.10.1 for the correction", "known_error": "Seventeen donors' levels were 0.19 eV from measured ones on average, but the six deeper than 0.1 eV were 0.4 off and the worst 1.7."}, "notes": ["Charges from +3 to −1 were calculated, in a supercell of 60 atoms whose images lie 10.8 Å apart. There, at one mean-value k-point, away from Γ, VASP relaxed twelve defect structures with PBEsol, and then, with r²SCAN, the best at each charge that the defect held. A relaxation stops, often at its first step in the second functional, once it is predicted to gain under 4 meV more in the first or 8 meV in the second, and that gain is counted. One that runs out of steps may have up to 50 meV left. The size correction (after Kumagai and Oba) uses a static permittivity of 16.9 to 19.1 by axis.", "Only the nearest neighbours are listed, so longer bonds may be left out.", "A shallow level's depth isn't the hybrid's own, since the model takes its mass and permittivity from the study in r²SCAN."], "caution": "Some of these results are doubtful; see the notes after them.", "structure": {"cell": {"a": 7.66, "c": 8.54}, "sites": [["Ba", "2a", 0, 0, 0], ["Ba", "2c", 0, 0.5, 0.0287], ["Ge", "4e", 0.1666, 0.5, 0.6174], ["Ge", "4e", 0.3321, 0.5, 0.369], ["P", "8f", 0.2349, 0.2503, 0.7588]], "relaxed_in": "r²SCAN", "starting_structure": "a measured one from the Crystallography Open Database"}, "values": {"host_band_gap_eV": 1.23, "stable_charges": [1, 0], "transition_levels": [{"charges": "+1/0", "above_valence_band_eV": 1.21, "below_conduction_band_eV": 0.01, "kind": "shallow donor"}]}, "ground_state": {"method": "r²SCAN", "program": "our DFT code", "energy_above_hull_meV_per_atom": 0, "magnetic_order": "none"}, "notes_on_the_results": {"notes": ["VASP then ran DD-RSH-CAM on two of the defect's structures and on the perfect cell, with the atoms held. Those are the states that were stable in r²SCAN or might become so, and the hybrid hasn't tested any other charge. The valence-band top is the perfect cell's highest level, moved by r²SCAN's step from its k-point to the true top, and the gap of 1.2 eV is DD-RSH-CAM's by our DFT code. DD-RSH-CAM's share of exact exchange falls from 100% at short range to 9% at long range, which is the inverse of the crystal's electronic permittivity, and is half way between at 0.4 Å.", "As the Fermi level rises through the gap, the defect's charge goes from +1 to 0. (+1/0) is shallow: no deeper state of its electron was found, and a hydrogen-like model with a calculated band mass of 0.33 free-electron masses binds it by roughly 0.013 eV. No negative state was found to be stable in the gap.", "Counting from the valence-band top, the study from r²SCAN's energies, in HSE06's gap of 1.3 eV, has (+1/0) shallow, about 0.013 eV from the conduction-band bottom by a hydrogen-like model.", "At a charge of +1, it has 2 Ge at 2.35 Å, where P had 2 Ge at 2.32 Å.", "In DD-RSH-CAM some of the charge is in a band at a charge of 0, so that state is left out.", "At a charge of −1 the extra electrons spread widely from each of the search's usual starting structures that settled in PBEsol, whose conduction band lies too low. So three distorted starting structures were relaxed again at a k-point where that band lies 0.40 eV higher. The lowest structure that kept those electrons localised gave no such state back at the usual k-point, with its atoms held. A DX centre isn't ruled out.", "These further numbers aren't settled. A state at a charge of 0 isn't counted, since some of the charge is in a band. If it is counted, then by DD-RSH-CAM's own states, at +1 and 0, (+1/0) lies 0.17 eV below the conduction-band bottom. The energy of so spread an electron depends on the cell. At its one k-point, the perfect crystal's lowest empty level lies 0.10 eV above the conduction-band bottom, and the electron gains up to 0.15 eV by exchange with itself.", "The remaining notes are on the crystal's structure and ground state.", "At its size, the gap in r²SCAN is typically 20 to 40% too narrow, by our tests, and can be under half the real one."]}, "run_times": {"this_property": ["Our DFT code, r²SCAN DFPT permittivity and Born charges with their ground state (20 atoms, 48 k-points, 192-point k-mesh for the density and further k-points of its own for the field's response): 2.2 min on 16 vCPUs (AMD EPYC).", "Our DFT code, RPA@r²SCAN dielectric matrix at one q-point with its ground state (20 atoms, 1 k-point, 2,090 empty bands, 100 eV screening cutoff): 63 s on 16 vCPUs (Intel Xeon).", "Our DFT code, DD-RSH-CAM single point (20 atoms, 32 k-points): 99 s on 32 vCPUs (AMD EPYC).", "Our DFT code, DD-RSH-CAM's screened stand-in single point with band energies (20 atoms, 32 k-points, bands at 2 k-points): 2.1 min on 32 vCPUs (AMD EPYC).", "Our DFT code, r²SCAN single point (20 atoms, 3×3×3 k-mesh): 14 s on 4 vCPUs (AMD EPYC).", "Our DFT code, HSE06 single point with band energies (20 atoms, 32 k-points, bands at 2 k-points): 2.1 min on 32 vCPUs (AMD EPYC).", "Our DFT code, r²SCAN single point with band energies (20 atoms, 54 k-points, bands at 4 k-points): 35 s on 4 vCPUs (AMD EPYC).", "Our DFT code, r²SCAN DFPT Γ-point phonons, permittivity and Born charges with their ground state (20 atoms, 48 k-points, 192-point k-mesh for the density and further k-points of its own for the field's response): 12 min on 4 vCPUs (Intel Xeon 6975P-C).", "pydefect, finite-size charge corrections, 13 runs: 2 to 4 s each on 4 vCPUs (Intel Xeon), summing to 33 s.", "Its runs, timed or not, include those on the perfect crystal, and the semilocal search for the defect's structures."]}}